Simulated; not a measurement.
{"formula": "MgV4O8", "space_group": "C2", "property": "a calculation that gave no result", "of": {"calculation": "magnetocrystalline anisotropy", "settings": {"functional": "r2SCAN", "self-consistent": false}}, "method": {"name": "magnetocrystalline anisotropy, for the crystal as relaxed in r²SCAN+U (U = 1 eV on V)", "program": "dft"}, "notes": ["The remaining notes are on the crystal's structure and ground state.", "The crystal's structure is within 0.1 Å of space group Imm2.", "In our tests on oxides, the gap in r²SCAN with a U missed measured ones by 0.5 eV on average, and was about as often too wide as too narrow.", "r²SCAN+U can choose the wrong magnetic order, or give one to a crystal that really has none.", "With a U, an order of the d orbitals can distort a crystal far more than it really does."], "caution": "The crystal's structure or ground state is in some doubt; see the notes after the results.", "structure": {"cell": {"a": 8.502, "b": 7.995, "c": 5.974, "beta": 134.23}, "sites": [["Mg", "2a", 0, 0, 0], ["V", "4c", 0.0001, 0.6096, 0.7513], ["V", "4c", 0.2424, 0.8826, 0.7447], ["O", "4c", 0.0023, 0.8635, 0.7278], ["O", "4c", 0.0034, 0.3893, 0.2258], ["O", "4c", 0.2076, 0.6189, 0.2069], ["O", "4c", 0.222, 0.631, 0.7202]], "relaxed_in": "r²SCAN+U (U = 1 eV on V)", "starting_structure": "a calculated one from the Materials Project"}, "ground_state": {"method": "r²SCAN+U", "program": "dft", "energy_above_hull_meV_per_atom": 83, "magnetic_order": "antiferromagnetic"}, "notes_on_the_results": {"notes": ["The anisotropy is not settled, since the spins' response to spin–orbit coupling comes out unstable. An unstable response may be the method's fault, or the calculated collinear order may be no minimum.", "The remaining notes are on the crystal's structure and ground state.", "The crystal's relaxation began in space group Imm2 with 13 atoms in the primitive cell, and didn't keep that symmetry.", "Another structure of this formula, one from the Materials Project in space group C2/m, lies 16 meV per atom below the crystal."]}, "run_times": {"this_calculation": ["r²SCAN single point with force-theorem magnetic anisotropy, stopped by an error, 3 runs (26 atoms, 75 k-points, spin-polarised): 91 s to 3.7 min each on 16 vCPUs, summing to 7.7 min."]}}